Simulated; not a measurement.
{"series": "Permittivity and gap: perovskite SrTiO₃ with n times 2 Nb for Ti and 1 Sr vacancy, in the lowest arrangement found, stress-free", "what_changes": "the share", "about": "These values are gathered from the members' own records, and the series may have further members that aren't given here. A pair of members is compared in the methods that have both. The methods disagree on it if two put it in opposite orders, each by more than any stated margin, and it's otherwise too close to tell if one is within that margin. Signs are counted likewise. A percentage is null where the mean size is within the margin. Agreement between methods doesn't show that they're right.", "quantities": [{"quantity": "1000 over the mean static permittivity", "methods_and_checks": [{"for": ["n = 0"], "about": "DFT in VASP at 0 K, in small ordered cells, from structures that the learned potential PET-MAD proposed. Each functional has its own relaxations. A ferroelectric cell's permittivity is that of one frozen domain. So a dopant or strain that makes it more polar can lower it here, and yet raise it at room temperature, by bringing the Curie point nearer. No such permittivity has a check against measurements. Of the checks against measurements that bear on such cells, r²SCAN+rVV10 passed 2 and missed 2, as the members' records say. Undoped SrTiO₃ is slightly ferroelectric here in r²SCAN+rVV10 and PBEsol, but not in the LDA, so a change that undoes this can raise its permittivity. The real crystal isn't polar even when cold, because of its ions' quantum motion, which is left out here."}, {"for": ["n = 1 in 8 formula units, Sr₇Ti₆Nb₂O₂₄", "n = 1 in 4 formula units, Sr₃Ti₂Nb₂O₁₂"], "about": "DFT in VASP at 0 K, in small ordered cells, from structures that the learned potential PET-MAD proposed. Each functional has its own relaxations. A ferroelectric cell's permittivity is that of one frozen domain. So a dopant or strain that makes it more polar can lower it here, and yet raise it at room temperature, by bringing the Curie point nearer. No such permittivity has a check against measurements. Of the checks against measurements that bear on such cells, r²SCAN+rVV10 passed 2 and missed 3, as the members' records say. It missed the check of changes with doping and alloying. A doped cell is one arrangement in one shape of cell, either of which can decide the sign of a change. Undoped SrTiO₃ is slightly ferroelectric here in r²SCAN+rVV10 and PBEsol, but not in the LDA, so a change that undoes this can raise its permittivity. The real crystal isn't polar even when cold, because of its ions' quantum motion, which is left out here."}], "members": [{"member": "n = 0", "note": "By formal charges, its ions' shifts give a polarisation in µC/cm² of 8.6 in r²SCAN+rVV10, 13.5 in PBEsol and 0 in the LDA. Its own record lists a doubt.", "r²SCAN+rVV10": 1.5, "PBEsol": 3.1, "LDA": 1.5}, {"member": "n = 1 in 8 formula units, Sr₇Ti₆Nb₂O₂₄", "note": "By formal charges, its ions' shifts give a polarisation in µC/cm² of 11.2 in r²SCAN+rVV10, 12.5 in PBEsol and 10.1 in the LDA. Its own record lists a doubt.", "r²SCAN+rVV10": 3.8, "PBEsol": 3.0, "LDA": 6.0}, {"member": "n = 1 in 4 formula units, Sr₃Ti₂Nb₂O₁₂", "note": "By formal charges, its ions' shifts give a polarisation in µC/cm² of 13.6 in r²SCAN+rVV10, 15 in PBEsol and 10.1 in the LDA. Its own record lists a doubt.", "r²SCAN+rVV10": 3.5, "PBEsol": 3.2, "LDA": 3.5}], "agreement": {"margin": 0.3, "all methods": {"on_each_member's_sign": {"agree": 3, "disagree": 0}, "on_each_pair's_order": {"agree": 0, "disagree": 0, "too_close_to_tell": 3}}, "PBEsol against r²SCAN+rVV10": {"on_each_member's_sign": {"agree": 3, "disagree": 0}, "on_each_pair's_order": {"agree": 0, "disagree": 0, "too_close_to_tell": 3}, "mean_difference": 0.167, "mean_absolute_difference_as_percent_of_the_mean_size": 30.7, "mean_absolute_difference_in_changes_between_members_as_percent_of_their_mean_size": 104.3}, "LDA against r²SCAN+rVV10": {"on_each_member's_sign": {"agree": 3, "disagree": 0}, "on_each_pair's_order": {"agree": 2, "disagree": 0, "too_close_to_tell": 1}, "mean_difference": 0.733, "mean_absolute_difference_as_percent_of_the_mean_size": 25.0, "mean_absolute_difference_in_changes_between_members_as_percent_of_their_mean_size": 95.7}}}, {"quantity": "the permittivity between fields of ±1 MV/cm along the most polarisable axis", "methods_and_checks": [{"for": ["n = 0"], "about": "DFT in VASP at 0 K, in small ordered cells, from structures that the learned potential PET-MAD proposed. Each functional has its own relaxations. Of the checks against measurements that bear on such cells, r²SCAN+rVV10 passed none and missed 1, as the members' records say."}, {"for": ["n = 1 in 8 formula units, Sr₇Ti₆Nb₂O₂₄", "n = 1 in 4 formula units, Sr₃Ti₂Nb₂O₁₂"], "about": "DFT in VASP at 0 K, in small ordered cells, from structures that the learned potential PET-MAD proposed. Each functional has its own relaxations. Of the checks against measurements that bear on such cells, r²SCAN+rVV10 passed none and missed 1, as the members' records say. A doped cell is one arrangement in one shape of cell, either of which can decide the sign of a change."}], "members": [{"member": "n = 0", "note": "The field switches it in r²SCAN+rVV10 and PBEsol. Its own record lists a doubt.", "r²SCAN+rVV10": 239.0, "PBEsol": 267.0, "LDA": 195.0}, {"member": "n = 1 in 8 formula units, Sr₇Ti₆Nb₂O₂₄", "note": "Its own record lists a doubt.", "r²SCAN+rVV10": 205.0, "PBEsol": 220.0, "LDA": 172.0}, {"member": "n = 1 in 4 formula units, Sr₃Ti₂Nb₂O₁₂", "note": "Its own record lists a doubt.", "r²SCAN+rVV10": 207.0, "PBEsol": 211.0, "LDA": 199.0}], "agreement": {"margin": 6.0, "all methods": {"on_each_member's_sign": {"agree": 3, "disagree": 0}, "on_each_pair's_order": {"agree": 1, "disagree": 1, "too_close_to_tell": 1}}, "PBEsol against r²SCAN+rVV10": {"on_each_member's_sign": {"agree": 3, "disagree": 0}, "on_each_pair's_order": {"agree": 2, "disagree": 0, "too_close_to_tell": 1}, "mean_difference": 15.7, "mean_absolute_difference_as_percent_of_the_mean_size": 7.2, "mean_absolute_difference_in_changes_between_members_as_percent_of_their_mean_size": 70.6}, "LDA against r²SCAN+rVV10": {"on_each_member's_sign": {"agree": 3, "disagree": 0}, "on_each_pair's_order": {"agree": 1, "disagree": 0, "too_close_to_tell": 2}, "mean_difference": -28.3, "mean_absolute_difference_as_percent_of_the_mean_size": 13.1, "mean_absolute_difference_in_changes_between_members_as_percent_of_their_mean_size": 105.9}}}, {"quantity": "the gap, in eV", "methods_and_checks": [{"for": ["n = 0"], "about": "DFT in VASP at 0 K, in small ordered cells, from structures that the learned potential PET-MAD proposed. Each functional has its own relaxations, but for the hybrids and any G₀W₀, which are on the r²SCAN+rVV10 structures. Of the checks against measurements that bear on such cells, HSE06 passed 1 and missed none, as the members' records say."}, {"for": ["n = 1 in 8 formula units, Sr₇Ti₆Nb₂O₂₄", "n = 1 in 4 formula units, Sr₃Ti₂Nb₂O₁₂"], "about": "DFT in VASP at 0 K, in small ordered cells, from structures that the learned potential PET-MAD proposed. Each functional has its own relaxations, but for the hybrids and any G₀W₀, which are on the r²SCAN+rVV10 structures. Of the checks against measurements that bear on such cells, HSE06 passed 1 and missed none, as the members' records say. A doped cell is one arrangement in one shape of cell, either of which can decide the sign of a change."}], "members": [{"member": "n = 0", "note": "Its own record lists a doubt.", "r²SCAN+rVV10": 2.38, "PBEsol": 2.12, "LDA": 1.98, "HSE06": 3.49, "dielectric-dependent hybrid": 3.42}, {"member": "n = 1 in 8 formula units, Sr₇Ti₆Nb₂O₂₄", "note": "Its own record lists a doubt.", "r²SCAN+rVV10": 2.29, "PBEsol": 1.91, "LDA": 1.92, "HSE06": 3.36, "dielectric-dependent hybrid": 3.36}, {"member": "n = 1 in 4 formula units, Sr₃Ti₂Nb₂O₁₂", "note": "Its own record lists a doubt.", "r²SCAN+rVV10": 2.42, "PBEsol": 2.02, "LDA": 2.01, "HSE06": 3.48, "dielectric-dependent hybrid": 3.5}], "agreement": {"margin": 0.02, "all methods": {"on_each_member's_sign": {"agree": 3, "disagree": 0}, "on_each_pair's_order": {"agree": 2, "disagree": 1}}, "PBEsol against r²SCAN+rVV10": {"on_each_member's_sign": {"agree": 3, "disagree": 0}, "on_each_pair's_order": {"agree": 2, "disagree": 1}, "mean_difference": -0.347, "mean_absolute_difference_as_percent_of_the_mean_size": 14.7, "mean_absolute_difference_in_changes_between_members_as_percent_of_their_mean_size": 107.7}, "LDA against r²SCAN+rVV10": {"on_each_member's_sign": {"agree": 3, "disagree": 0}, "on_each_pair's_order": {"agree": 3, "disagree": 0}, "mean_difference": -0.393, "mean_absolute_difference_as_percent_of_the_mean_size": 16.6, "mean_absolute_difference_in_changes_between_members_as_percent_of_their_mean_size": 30.8}, "HSE06 against r²SCAN+rVV10": {"on_each_member's_sign": {"agree": 3, "disagree": 0}, "on_each_pair's_order": {"agree": 2, "disagree": 0, "too_close_to_tell": 1}, "mean_difference": 1.08, "mean_absolute_difference_as_percent_of_the_mean_size": 45.7, "mean_absolute_difference_in_changes_between_members_as_percent_of_their_mean_size": 38.5}, "dielectric-dependent hybrid against r²SCAN+rVV10": {"on_each_member's_sign": {"agree": 3, "disagree": 0}, "on_each_pair's_order": {"agree": 3, "disagree": 0}, "mean_difference": 1.06, "mean_absolute_difference_as_percent_of_the_mean_size": 45.0, "mean_absolute_difference_in_changes_between_members_as_percent_of_their_mean_size": 30.8}}}]}